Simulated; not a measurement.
{"series": "The ions of HfCp₃₋ₙFₙ, in the gas", "what_changes": "the number of Cp ligands that F replaces, n", "about": "These values are gathered from the members' own records, and the series may have further members that aren't given here. A pair of members is compared in the methods that have both. The methods disagree on it if two put it in opposite orders, each by more than any stated margin, and it's otherwise too close to tell if one is within that margin. Signs are counted likewise. A percentage is null where the mean size is within the margin. Agreement between methods doesn't show that they're right.", "quantities": [{"quantity": "the vertical ionisation energy, in eV", "methods_and_checks": ["Single points in PySCF, in a triple-zeta basis with diffuse functions (quadruple zeta for CCSD(T)), on ωB97X-D3(BJ) structures, with a shared spin–orbit shift and, unless the value is vertical, zero-point energy. A member may never have been made. The check that follows covers only the members that are marked as within it. On 24 measured vertical ionisation energies of transition metals' compounds (d⁰ and d¹⁰ halides and oxides, metallocenes and two carbonyls), ωB97M-V is off by a mean of 0.22 eV (2.3%), which passes the limit of 5% that was set beforehand, as do its trends."], "members": [{"member": "HfCp2F", "ωB97M-V": 5.83, "PBE0-D3(BJ)": 5.87, "r²SCAN-D4": 5.97, "B2GP-PLYP-D3(BJ)": 5.81}, {"member": "HfCpF2", "ωB97M-V": 6.81, "PBE0-D3(BJ)": 6.88, "r²SCAN-D4": 6.97, "B2GP-PLYP-D3(BJ)": 6.83, "CCSD(T)": 6.85}, {"member": "HfF3", "ωB97M-V": 8.34, "PBE0-D3(BJ)": 8.46, "r²SCAN-D4": 8.49, "B2GP-PLYP-D3(BJ)": 8.38, "CCSD(T)": 8.32}], "agreement": {"margin": 0.05, "all methods": {"on_each_member's_sign": {"agree": 3, "disagree": 0}, "on_each_pair's_order": {"agree": 3, "disagree": 0}}, "PBE0-D3(BJ) against ωB97M-V": {"on_each_member's_sign": {"agree": 3, "disagree": 0}, "on_each_pair's_order": {"agree": 3, "disagree": 0}, "mean_difference": 0.0767, "mean_absolute_difference_as_percent_of_the_mean_size": 1.1, "mean_absolute_difference_in_changes_between_members_as_percent_of_their_mean_size": 3.2}, "r²SCAN-D4 against ωB97M-V": {"on_each_member's_sign": {"agree": 3, "disagree": 0}, "on_each_pair's_order": {"agree": 3, "disagree": 0}, "mean_difference": 0.15, "mean_absolute_difference_as_percent_of_the_mean_size": 2.1, "mean_absolute_difference_in_changes_between_members_as_percent_of_their_mean_size": 0.8}, "B2GP-PLYP-D3(BJ) against ωB97M-V": {"on_each_member's_sign": {"agree": 3, "disagree": 0}, "on_each_pair's_order": {"agree": 3, "disagree": 0}, "mean_difference": 0.0133, "mean_absolute_difference_as_percent_of_the_mean_size": 0.4, "mean_absolute_difference_in_changes_between_members_as_percent_of_their_mean_size": 2.4}, "CCSD(T) against ωB97M-V": {"on_each_member's_sign": {"agree": 2, "disagree": 0}, "on_each_pair's_order": {"agree": 1, "disagree": 0}, "mean_difference": 0.01, "mean_absolute_difference_as_percent_of_the_mean_size": 0.4, "mean_absolute_difference_in_changes_between_members_as_percent_of_their_mean_size": 3.9}}}, {"quantity": "the adiabatic ionisation energy, in eV", "methods_and_checks": ["Single points in PySCF, in a triple-zeta basis with diffuse functions (quadruple zeta for CCSD(T)), on ωB97X-D3(BJ) structures, with a shared spin–orbit shift and, unless the value is vertical, zero-point energy. A member may never have been made. Each ion has the lowest form that any start reached. Other isomers weren't searched for, and may lie lower. The check that follows covers only the members that are marked as within it. On 23 measured adiabatic ionisation energies of transition metals' compounds (small oxides, carbonyls, Cp compounds and three monofluorides), ωB97M-V is off by a mean of 0.22 eV (2.9%), which passes the limit of 5% that was set beforehand, as do its trends."], "members": [{"member": "HfCp2F", "ωB97M-V": 5.78, "PBE0-D3(BJ)": 5.82, "r²SCAN-D4": 5.92, "B2GP-PLYP-D3(BJ)": 5.78}, {"member": "HfCpF2", "ωB97M-V": 6.69, "PBE0-D3(BJ)": 6.74, "r²SCAN-D4": 6.82, "B2GP-PLYP-D3(BJ)": 6.73, "CCSD(T)": 6.76}, {"member": "HfF3", "ωB97M-V": 7.99, "PBE0-D3(BJ)": 8.05, "r²SCAN-D4": 8.05, "B2GP-PLYP-D3(BJ)": 8.05, "CCSD(T)": 8.03}], "agreement": {"margin": 0.05, "all methods": {"on_each_member's_sign": {"agree": 3, "disagree": 0}, "on_each_pair's_order": {"agree": 3, "disagree": 0}}, "PBE0-D3(BJ) against ωB97M-V": {"on_each_member's_sign": {"agree": 3, "disagree": 0}, "on_each_pair's_order": {"agree": 3, "disagree": 0}, "mean_difference": 0.05, "mean_absolute_difference_as_percent_of_the_mean_size": 0.7, "mean_absolute_difference_in_changes_between_members_as_percent_of_their_mean_size": 0.9}, "r²SCAN-D4 against ωB97M-V": {"on_each_member's_sign": {"agree": 3, "disagree": 0}, "on_each_pair's_order": {"agree": 3, "disagree": 0}, "mean_difference": 0.11, "mean_absolute_difference_as_percent_of_the_mean_size": 1.6, "mean_absolute_difference_in_changes_between_members_as_percent_of_their_mean_size": 3.6}, "B2GP-PLYP-D3(BJ) against ωB97M-V": {"on_each_member's_sign": {"agree": 3, "disagree": 0}, "on_each_pair's_order": {"agree": 3, "disagree": 0}, "mean_difference": 0.0333, "mean_absolute_difference_as_percent_of_the_mean_size": 0.5, "mean_absolute_difference_in_changes_between_members_as_percent_of_their_mean_size": 2.7}, "CCSD(T) against ωB97M-V": {"on_each_member's_sign": {"agree": 2, "disagree": 0}, "on_each_pair's_order": {"agree": 1, "disagree": 0}, "mean_difference": 0.055, "mean_absolute_difference_as_percent_of_the_mean_size": 0.7, "mean_absolute_difference_in_changes_between_members_as_percent_of_their_mean_size": 2.3}}}, {"quantity": "the adiabatic electron affinity, in eV", "methods_and_checks": ["Single points in PySCF, in a triple-zeta basis with diffuse functions (quadruple zeta for CCSD(T)), on ωB97X-D3(BJ) structures, with a shared spin–orbit shift and, unless the value is vertical, zero-point energy. A member may never have been made. Each ion has the lowest form that any start reached. Other isomers weren't searched for, and may lie lower. The check that follows covers only the members that are marked as within it. On 36 measured adiabatic electron affinities of transition metals' compounds (mostly oxides and carbonyls, with only two halides), ωB97M-V is off by a mean of 0.20 eV (9.8%), which passes the limit of 12% that was set beforehand, as do its trends."], "members": [{"member": "HfCp2F", "ωB97M-V": 0.12, "PBE0-D3(BJ)": 0.15, "r²SCAN-D4": 0.17, "B2GP-PLYP-D3(BJ)": 0.24}, {"member": "HfCpF2", "ωB97M-V": 0.47, "PBE0-D3(BJ)": 0.43, "r²SCAN-D4": 0.4, "B2GP-PLYP-D3(BJ)": 0.55, "CCSD(T)": 0.62}, {"member": "HfF3", "ωB97M-V": 1.24, "PBE0-D3(BJ)": 1.12, "r²SCAN-D4": 1.02, "B2GP-PLYP-D3(BJ)": 1.23, "CCSD(T)": 1.33}], "agreement": {"margin": 0.05, "all methods": {"on_each_member's_sign": {"agree": 3, "disagree": 0}, "on_each_pair's_order": {"agree": 3, "disagree": 0}}, "PBE0-D3(BJ) against ωB97M-V": {"on_each_member's_sign": {"agree": 3, "disagree": 0}, "on_each_pair's_order": {"agree": 3, "disagree": 0}, "mean_difference": -0.0433, "mean_absolute_difference_as_percent_of_the_mean_size": 10.4, "mean_absolute_difference_in_changes_between_members_as_percent_of_their_mean_size": 13.4}, "r²SCAN-D4 against ωB97M-V": {"on_each_member's_sign": {"agree": 3, "disagree": 0}, "on_each_pair's_order": {"agree": 3, "disagree": 0}, "mean_difference": -0.08, "mean_absolute_difference_as_percent_of_the_mean_size": 18.6, "mean_absolute_difference_in_changes_between_members_as_percent_of_their_mean_size": 24.1}, "B2GP-PLYP-D3(BJ) against ωB97M-V": {"on_each_member's_sign": {"agree": 3, "disagree": 0}, "on_each_pair's_order": {"agree": 3, "disagree": 0}, "mean_difference": 0.0633, "mean_absolute_difference_as_percent_of_the_mean_size": 11.5, "mean_absolute_difference_in_changes_between_members_as_percent_of_their_mean_size": 11.6}, "CCSD(T) against ωB97M-V": {"on_each_member's_sign": {"agree": 2, "disagree": 0}, "on_each_pair's_order": {"agree": 1, "disagree": 0}, "mean_difference": 0.12, "mean_absolute_difference_as_percent_of_the_mean_size": 14.0, "mean_absolute_difference_in_changes_between_members_as_percent_of_their_mean_size": 7.8}}}, {"quantity": "the peak of the total cross section for ionisation by electrons, in Å²", "methods_and_checks": ["The binary-encounter-Bethe (BEB) model, on PySCF's Hartree–Fock orbitals with its threshold moved to DFT's ionisation energy, or on G₀W₀'s levels from ωB97X-D3(BJ). Both have core potentials beyond Ne. On 1 measured peak cross section of a transition metal's compound, BEB on Hartree–Fock's levels is off by 0.30 Å² (2.0%), but that is too few to judge."], "members": [{"member": "HfCp2F", "BEB on Hartree–Fock's levels": 26.3, "BEB on G₀W₀'s levels": 30.1}, {"member": "HfCpF2", "BEB on Hartree–Fock's levels": 15.7, "BEB on G₀W₀'s levels": 18.0}, {"member": "HfF3", "BEB on Hartree–Fock's levels": 6.42, "BEB on G₀W₀'s levels": 7.66}], "agreement": {"BEB on G₀W₀'s levels against BEB on Hartree–Fock's levels": {"on_each_member's_sign": {"agree": 3, "disagree": 0}, "on_each_pair's_order": {"agree": 3, "disagree": 0}, "mean_difference": 2.45, "mean_absolute_difference_as_percent_of_the_mean_size": 15.2, "mean_absolute_difference_in_changes_between_members_as_percent_of_their_mean_size": 12.9}}}, {"quantity": "the mean static electronic polarisability, in Å³", "methods_and_checks": ["ωB97M-V without its VV10 term, in PySCF, with all electrons in x2c-TZVPPall and diffuse functions. The polarisability is the electronic part alone, from the dipole in small static fields. The check that follows covers only the members that are marked as within it. On 16 measured polarisabilities (of hydrides, halides, three metallocenes and OsO4), ωB97M-V is off by a mean of 0.31 Å³ (3.6%), which passes the limit of 6% that was set beforehand, as do its trends."], "members": [{"member": "HfCp2F", "ωB97M-V": 20.7}, {"member": "HfCpF2", "ωB97M-V": 13.7}, {"member": "HfF3", "ωB97M-V": 6.78}]}]}